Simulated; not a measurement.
{"formula": "In3GaSb4", "space_group": "P-43m", "property": "core-level binding energy in X-ray photoemission", "of": {"line": "Sb 3d5/2"}, "method": {"name": "HSE06 without the valence electrons' spin–orbit coupling, with a core electron taken out of one atom in a supercell of 32 atoms, and the valence electrons relaxed (ΔSCF)", "program": "dft", "known_error": "In our tests without moments, this calculation in HSE06 put 15 measured lines of elements past Ti too low by 0.4 to 2.8 eV, so only differences between one element's crystals should be set against measurements."}, "notes": ["The hole leaves the supercell charged. The DFT code adds 0.12 eV for its periodic images, with the electrons' permittivity of 16.7 that it gives in r²SCAN.", "Counted from the valence band's top, an energy tells as much of that top as of the atom's charge, and a spectrum that is counted from the Fermi level would lie higher.", "If the valence band's top is mainly of the p states of Sb, spin–orbit coupling would raise it, and the energy with it, by tenths of an eV.", "The energies are the calculation's own, with no measured line to set their scale. In the supercell, the DFT code's search for a lower state of the electrons was off. Satellites, vibrations and surfaces are left out.", "The remaining notes are on the crystal's structure and ground state.", "With spin–orbit coupling a gap in r²SCAN+rVV10 is usually too narrow, so it needn't be nearer the real one than the gap without."], "caution": "The crystal's structure or ground state is in some doubt; see the notes after the results.", "values": {"binding_energy_from_the_valence_band_top_eV": 524.78, "counted_from": "the valence band's top"}, "structure": {"cell": {"a": 6.418}, "sites": [["In", "3c", 0, 0.5, 0.5], ["Ga", "1a", 0, 0, 0], ["Sb", "4e", 0.2409, 0.2409, 0.2409]], "relaxed_in": "r²SCAN+rVV10", "starting_structure": "an ordered model of a disordered alloy, made by putting other elements into a structure from the Materials Project or the Crystallography Open Database and relaxing it with the learned potential PET-OMat"}, "ground_state": {"method": "r²SCAN+rVV10", "program": "dft", "energy_above_hull_meV_per_atom": 12, "magnetic_order": "none"}, "notes_on_the_results": {"notes": ["The same calculation in plain r²SCAN gives 527.50 eV. Part of that difference is the core's own, and alike in all of the element's crystals.", "The remaining notes are on the crystal's structure and ground state.", "Another structure of this formula, one from Alexandria in space group I-42m, lies 7 meV per atom below the crystal.", "In r²SCAN+rVV10, a gap as narrow as this crystal's is often half the real one, or less."]}, "run_times": {"this_property": ["HSE06 single point (8 atoms, 32 k-points): 13 s on 16 vCPUs (AMD EPYC).", "r²SCAN DFPT permittivity and Born charges with their ground state (8 atoms, 128 k-points, 686-point k-mesh for the density and further k-points of its own for the field's response): 86 s on 4 vCPUs (AMD EPYC 9R45).", "pydefect, image-charge correction: 3 s on 4 vCPUs (AMD EPYC).", "HSE06 ΔSCF core-level binding energy from a ground state and a spin-polarised core-hole run (32 atoms, 2×2×2 k-mesh): 9.0 min on 32 vCPUs (AMD EPYC).", "r²SCAN+rVV10 single point (8 atoms, 32 k-points): 10 s on 4 vCPUs (AMD EPYC).", "r²SCAN single point (8 atoms, 32 k-points): 7 s on 4 vCPUs (AMD EPYC).", "r²SCAN ΔSCF core-level binding energy from a ground state and a spin-polarised core-hole run (32 atoms, 2×2×2 k-mesh): 49 s on 16 vCPUs (AMD EPYC).", "Together these used 5.2 vCPU-hours."]}}